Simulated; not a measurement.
{"formula": "Sr3AgAl4", "space_group": "Pmmn", "property": "optical response and colour of a metal", "method": {"name": "r²SCAN", "program": "dft", "known_error": "In our tests on 21 metals, its reflectance near 633 nm missed the measured one by 4 percentage points in the median, but by 19 to 28 in copper, TiN and AuAl₂, and in an earlier test by 38 in VN."}, "notes": ["The spectrum is that of independent particles, without local fields or spin–orbit coupling. The free electrons' damping isn't calculated, but taken as 0.1 eV. The transitions between bands are smeared by 0.1 eV, and their lifetimes, which would smooth peaks and dips, are left out.", "A reflectance is a flat surface's at normal incidence, and the colour is that of its mirror reflection in daylight. They and ε are means over polarisations. The film is free-standing and has that mean ε, and the sunlight is AM1.5G. The sphere is far smaller than the wavelength, and a value for a range is a mean over photon energy. The dip is the lowest clear local minimum from 390 to 750 nm, and its place is only rough.", "The lowest plasmon is taken as the first energy at which ε₁ rises through zero with an ε₂ under 2, or under 5 if that zero is sharp. The strongest peak of energy loss can lie far higher. Over 8 eV ε₁ often grazes zero, so the plasmon can be many eV wide, and another zero could have counted. Its energy hasn't been tested against measurement."], "values": {"unscreened_plasma_energy_of_free_electrons_eV": 2.7, "least_unscreened_plasma_energy_over_polarisations_eV": 0.7, "polarisation_of_plasmon_and_onset": "along a", "lowest_plasmon_eV": 11.23, "interband_onset_eV": null, "reflectance_percent": {"450 nm": 49, "550 nm": 53, "633 nm": 56, "650 nm": 55}, "permittivity_at_633_nm": {"ε1": -1.8, "ε2": 20}, "dip_in_reflectance": {"wavelength_nm": 430, "reflectance_percent": 48}, "interband_ε2": {"0.5 eV": 23, "0.75 eV": 19, "1 eV": 26, "1.25 eV": 24, "1.5 eV": 22, "2 eV": 19, "3 eV": 12, "5 eV": 3.8}, "plasmonic_quality_−ε1/ε2_at_633_nm": 0.09, "colour_CIELAB": {"L*": 78, "a*": 0, "b*": 5, "C*": 5}, "sunlight_absorbed_by_an_opaque_piece_percent": 46, "daylight_through_a_10_nm_film_percent": 28, "width_of_hyperbolic_range_eV": 0.18, "absorption_of_a_small_sphere_in_water_um2_per_um3": {"400 to 700 nm": 19, "700 to 1350 nm": 5.5}, "mean_interband_ε2_from_800_to_2500_nm": 23}, "structure": {"origin_choice": 2, "cell": {"a": 5.932, "b": 12.258, "c": 6.327}, "sites": [["Sr", "2a", 0.25, 0.25, 0.0348], ["Sr", "4e", 0.25, 0.5066, 0.6908], ["Ag", "2b", 0.25, 0.75, 0.8174], ["Al", "4e", 0.25, 0.6363, 0.1885], ["Al", "4f", 0.0038, 0.25, 0.5357]], "relaxed_in": "r²SCAN", "starting_structure": "a calculated one from the Alexandria database"}, "ground_state": {"method": "r²SCAN", "program": "dft", "energy_above_hull_meV_per_atom": 44, "magnetic_order": "none"}, "notes_on_the_results": {"notes": ["The free electrons' plasma energy is 2.70 eV (3.5 along a, 0.7 along b and 3.0 along c). The plasmon is given for light polarised along a, where the crystal conducts best. That polarisation's ε₁ first rises through zero at 0.80 eV, but with an ε₂ of 22 that is too damped to count as a plasmon. The lowest zero that is sharp, or has little loss, is the plasmon at 11.23 eV.", "Up to 8 eV, the mean ε₂ of the transitions between bands has a local peak of 26 at 1.1 eV. For light polarised along a, the ε₂ of the transitions between bands is already over 1 at 0.3 eV, the lowest energy that is looked at, so no onset is given. A clear window, in which it stays under 1 just above the plasmon, is looked for only where the plasmon lies under 5 eV.", "At 633 nm, by axis, ε is −6.8 + 18i along a, 0.37 + 26i along b and 1.0 + 17i along c. Depending on the polarisation, it reflects 60% along a, 57% along b and 50% along c, a contrast of 10 points.", "The absorption of a small sphere of it in water has no strong, clear peak between 0.5 and 5 eV, but rises to 137 μm² per μm³ by 5 eV. The sphere's plasmon needs ε₁ near −3.5 and a small ε₂.", "From 0.3 eV, the lowest energy that is looked at, to 0.48 eV the crystal is hyperbolic: ε₁ is negative for one polarisation and positive for another, and in both larger in size than ε₂. The loss matters least at 0.36 eV, where ε is −75 + 55i along a, 23 + 16i along b and −36 + 84i along c. Its upper end is set by the negative ε₁, and just beyond it ε is −30 + 30i along a."]}, "run_times": {"this_property": ["r²SCAN single point with independent-particle optics (16 atoms, 144 k-points, 72-point k-mesh for the optics, 217 bands, k·p interpolation between the k-points): 31 s on 16 vCPUs (AMD EPYC)."]}}